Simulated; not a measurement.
{"material": "amorphous Si₀.₈Be₀.₂O₁.₈ on GaN", "family": "amorphous insulators on GaN and silicon carbide", "design": {"channel": "GaN", "host": "Si", "guest": "Be", "share": 0.2, "nitrogen": 0}, "what": "one periodic stack of amorphous Si₀.₈Be₀.₂O₁.₈ and GaN(0001), with two interfaces", "formula": "Be9Ga120H18N120O90Si36", "method": "Quenched from the melt with the learned potential PET-MAD, and partly relaxed in r²SCAN with the channel's inner planes held. The barriers use this stack's line-up, HSE06 edges for the channel, and dielectric-dependent PBE0 edges for the vibrating glass. The channel is two mirrored halves, whose backs are capped with hydrogen and face each other across a gap.", "check_against_measurements": {"summary": "Barriers for holes were compared with 18 photoemission values from three groups, mostly of simple oxides on GaN. A change of insulator within one group's values was 0.63 eV off, against 1.03 eV for predicting no change, but among the metal oxides alone it was hardly better than predicting no change. Barriers for electrons failed the same check (1.6 eV off, no better than no change), and oxynitrides, the interface's own dipole and the other properties are unchecked.", "properties": {"barrier for holes": {"bar": "missed, with an error in a change of 0.63 eV, where 0.5 was allowed and predicting no change gives 1.03", "least_change_taken_as_resolved": "0.65 eV"}}, "failed": {"barrier for electrons": "an error in a change of 1.63 eV, against a bar of 0.50 and 1.60 for predicting no change"}}, "known_limit": "Against 12 measured cases on GaN and SiC, ten of this method's conduction edges were within about 0.8 eV, as often high as low. MgO's was about 3 eV too low, and that of an oxide of Al and Ti 1.5 eV too high. So a change in the barrier for electrons between insulators was no better than predicting none.", "caveats": ["By our own rule, a cell is partly crystallised if its cations' strongest Bragg peak is over half a perfect crystal's. Glassy ones have 0.15 to 0.4 of it, and some lie between.", "The hybrid's gaps of these glasses can miss those of real films by about 2 eV either way. Silica's is 9.9 eV against a measured 8.9 (Afanas'ev and Stesmans, 2000), and MgO's barriers on GaN are 2.3 eV for holes and 0.1 for electrons, against a measured 1.2 and 2.8 (Supardan and colleagues, 2019)."], "against_photoemission": "This very pair wasn't compared. In the check's SiO₂ on GaN, the barrier for holes is within 0.1 eV of the median of 2 series of measurements (whose values span 1.2 eV). This design may miss by another amount.", "quench_ps": 13.8, "partly_crystallised": false, "strongest_bragg_peak_of_the_cations": 0.198, "barriers_ev": {"electrons": 4.226, "holes": 1.913}, "r2scan_gap_at_one_k_point_ev": 1.128, "largest_force_left_ev_angstrom": 0.124, "structure_from_learned_potential": {"lattice_angstrom": [[9.567, 5.524, 0.0], [-9.567, 5.524, 0.0], [0.0, 0.0, 47.748]], "sites_fractional": [["Ga", 0.9973, 0.4914, 0.5898], ["Ga", 0.1643, 0.8275, 0.5908], ["Ga", 0.0006, 0.9958, 0.5891], ["Ga", 0.1656, 0.3293, 0.5867], ["Ga", 0.328, 0.6559, 0.581], ["Ga", 0.3328, 0.1672, 0.5883], ["Ga", 0.5051, 0.5087, 0.5883], ["Ga", 0.6624, 0.8238, 0.584], ["Ga", 0.496, 0.9894, 0.585], ["Ga", 0.6621, 0.3226, 0.5874], ["Ga", 0.8392, 0.6634, 0.5906], ["Ga", 0.8285, 0.1615, 0.5903], ["N", 0.1638, 0.6608, 0.5742], ["N", 0.33, 0.9959, 0.5755], ["N", 0.1654, 0.163, 0.5743], ["N", 0.3357, 0.4947, 0.5724], ["N", 0.4964, 0.8211, 0.5721], ["N", 0.5024, 0.3372, 0.5754], ["N", 0.6769, 0.6662, 0.5736], ["N", 0.8297, 0.9953, 0.5759], ["N", 0.6638, 0.1606, 0.5734], ["N", 0.8286, 0.4912, 0.5754], ["N", 0.0017, 0.831, 0.5749], ["N", 0.9944, 0.3253, 0.575], ["Ga", 0.1644, 0.6662, 0.5331], ["Ga", 0.3314, 0.999, 0.534], ["Ga", 0.1664, 0.1659, 0.5335], ["Ga", 0.3339, 0.4981, 0.532], ["Ga", 0.5003, 0.8326, 0.5314], ["Ga", 0.5008, 0.3341, 0.5338], ["Ga", 0.6689, 0.6658, 0.5329], ["Ga", 0.8343, 0.0009, 0.5338], ["Ga", 0.6677, 0.1671, 0.533], ["Ga", 0.8326, 0.4992, 0.5342], ["Ga", 0.9999, 0.8329, 0.5343], ["Ga", 0.9987, 0.3326, 0.534], ["N", 0.0, 0.5, 0.5198], ["N", 0.1667, 0.8333, 0.5198], ["N", 0.0, 0.0, 0.5198], ["N", 0.1667, 0.3333, 0.5198], ["N", 0.3333, 0.6667, 0.5198], ["N", 0.3333, 0.1667, 0.5198], ["N", 0.5, 0.5, 0.5198], ["N", 0.6667, 0.8333, 0.5198], ["N", 0.5, 0.0, 0.5198], ["N", 0.6667, 0.3333, 0.5198], ["N", 0.8333, 0.6667, 0.5198], ["N", 0.8333, 0.1667, 0.5198], ["Ga", 0.0, 0.5, 0.4788], ["Ga", 0.1667, 0.8333, 0.4788], ["Ga", 0.0, 0.0, 0.4788], ["Ga", 0.1667, 0.3333, 0.4788], ["Ga", 0.3333, 0.6667, 0.4788], ["Ga", 0.3333, 0.1667, 0.4788], ["Ga", 0.5, 0.5, 0.4788], ["Ga", 0.6667, 0.8333, 0.4788], ["Ga", 0.5, 0.0, 0.4788], ["Ga", 0.6667, 0.3333, 0.4788], ["Ga", 0.8333, 0.6667, 0.4788], ["Ga", 0.8333, 0.1667, 0.4788], ["N", 0.1667, 0.6667, 0.4654], ["N", 0.3333, 1.0, 0.4654], ["N", 0.1667, 0.1667, 0.4654], ["N", 0.3333, 0.5, 0.4654], ["N", 0.5, 0.8333, 0.4654], ["N", 0.5, 0.3333, 0.4654], ["N", 0.6667, 0.6667, 0.4654], ["N", 0.8333, 1.0, 0.4654], ["N", 0.6667, 0.1667, 0.4654], ["N", 0.8333, 0.5, 0.4654], ["N", 0.0, 0.8333, 0.4654], ["N", 1.0, 0.3333, 0.4654], ["Ga", 0.1667, 0.6667, 0.4244], ["Ga", 0.3333, 1.0, 0.4244], ["Ga", 0.1667, 0.1667, 0.4244], ["Ga", 0.3333, 0.5, 0.4244], ["Ga", 0.5, 0.8333, 0.4244], ["Ga", 0.5, 0.3333, 0.4244], ["Ga", 0.6667, 0.6667, 0.4244], ["Ga", 0.8333, 1.0, 0.4244], ["Ga", 0.6667, 0.1667, 0.4244], ["Ga", 0.8333, 0.5, 0.4244], ["Ga", 0.0, 0.8333, 0.4244], ["Ga", 1.0, 0.3333, 0.4244], ["N", 0.0, 0.5, 0.411], ["N", 0.1667, 0.8333, 0.411], ["N", 0.0, 0.0, 0.411], ["N", 0.1667, 0.3333, 0.411], ["N", 0.3333, 0.6667, 0.411], ["N", 0.3333, 0.1667, 0.411], ["N", 0.5, 0.5, 0.411], ["N", 0.6667, 0.8333, 0.411], ["N", 0.5, 0.0, 0.411], ["N", 0.6667, 0.3333, 0.411], ["N", 0.8333, 0.6667, 0.411], ["N", 0.8333, 0.1667, 0.411], ["Ga", 0.0, 0.5, 0.37], ["Ga", 0.1667, 0.8333, 0.37], ["Ga", 0.0, 0.0, 0.37], ["Ga", 0.1667, 0.3333, 0.37], ["Ga", 0.3333, 0.6667, 0.37], ["Ga", 0.3333, 0.1667, 0.37], ["Ga", 0.5, 0.5, 0.37], ["Ga", 0.6667, 0.8333, 0.37], ["Ga", 0.5, 0.0, 0.37], ["Ga", 0.6667, 0.3333, 0.37], ["Ga", 0.8333, 0.6667, 0.37], ["Ga", 0.8333, 0.1667, 0.37], ["N", 0.1667, 0.6667, 0.3566], ["N", 0.3333, 1.0, 0.3566], ["N", 0.1667, 0.1667, 0.3566], ["N", 0.3333, 0.5, 0.3566], ["N", 0.5, 0.8333, 0.3566], ["N", 0.5, 0.3333, 0.3566], ["N", 0.6667, 0.6667, 0.3566], ["N", 0.8333, 1.0, 0.3566], ["N", 0.6667, 0.1667, 0.3566], ["N", 0.8333, 0.5, 0.3566], ["N", 0.0, 0.8333, 0.3566], ["N", 1.0, 0.3333, 0.3566], ["H", 0.3333, 1.0, 0.3353], ["H", 0.1667, 0.1667, 0.3353], ["H", 0.3333, 0.5, 0.3353], ["H", 0.5, 0.8333, 0.3353], ["H", 0.6667, 0.6667, 0.3353], ["H", 0.6667, 0.1667, 0.3353], ["H", 0.8333, 0.5, 0.3353], ["H", 0.0, 0.8333, 0.3353], ["H", 1.0, 0.3333, 0.3353], ["Ga", 0.0049, 0.5003, 0.0007], ["Ga", 0.1637, 0.8298, 0.0017], ["Ga", 0.008, 0.0023, 0.9993], ["Ga", 0.1665, 0.327, 0.9979], ["Ga", 0.3301, 0.6694, 0.9985], ["Ga", 0.3399, 0.1691, 0.0008], ["Ga", 0.5075, 0.5034, 0.0005], ["Ga", 0.6672, 0.8307, 0.9995], ["Ga", 0.501, 0.0013, 0.0061], ["Ga", 0.6717, 0.3372, 0.0017], ["Ga", 0.8371, 0.6729, 0.0008], ["Ga", 0.8426, 0.1734, 0.001], ["N", 0.1685, 0.6677, 0.0153], ["N", 0.3326, 0.9974, 0.0139], ["N", 0.1729, 0.1659, 0.014], ["N", 0.3357, 0.5014, 0.0103], ["N", 0.5023, 0.8339, 0.0127], ["N", 0.5052, 0.3369, 0.0143], ["N", 0.6696, 0.6697, 0.0146], ["N", 0.8361, 0.0004, 0.0113], ["N", 0.6694, 0.1679, 0.0136], ["N", 0.8378, 0.5049, 0.0134], ["N", 0.0015, 0.8364, 0.0145], ["N", 0.0086, 0.3366, 0.0146], ["Ga", 0.1669, 0.6665, 0.055], ["Ga", 0.3316, 0.9995, 0.0553], ["Ga", 0.1672, 0.1668, 0.0544], ["Ga", 0.3328, 0.4996, 0.053], ["Ga", 0.4999, 0.8314, 0.0547], ["Ga", 0.5006, 0.3341, 0.0548], ["Ga", 0.6672, 0.6668, 0.0548], ["Ga", 0.8341, 0.9997, 0.0536], ["Ga", 0.6684, 0.1681, 0.0553], ["Ga", 0.835, 0.5017, 0.0544], ["Ga", 0.9999, 0.8339, 0.0548], ["Ga", 0.0024, 0.3347, 0.0547], ["N", 0.0, 0.5, 0.0678], ["N", 0.1667, 0.8333, 0.0678], ["N", 0.0, 0.0, 0.0678], ["N", 0.1667, 0.3333, 0.0678], ["N", 0.3333, 0.6667, 0.0678], ["N", 0.3333, 0.1667, 0.0678], ["N", 0.5, 0.5, 0.0678], ["N", 0.6667, 0.8333, 0.0678], ["N", 0.5, 0.0, 0.0678], ["N", 0.6667, 0.3333, 0.0678], ["N", 0.8333, 0.6667, 0.0678], ["N", 0.8333, 0.1667, 0.0678], ["Ga", 0.0, 0.5, 0.1088], ["Ga", 0.1667, 0.8333, 0.1088], ["Ga", 0.0, 0.0, 0.1088], ["Ga", 0.1667, 0.3333, 0.1088], ["Ga", 0.3333, 0.6667, 0.1088], ["Ga", 0.3333, 0.1667, 0.1088], ["Ga", 0.5, 0.5, 0.1088], ["Ga", 0.6667, 0.8333, 0.1088], ["Ga", 0.5, 0.0, 0.1088], ["Ga", 0.6667, 0.3333, 0.1088], ["Ga", 0.8333, 0.6667, 0.1088], ["Ga", 0.8333, 0.1667, 0.1088], ["N", 0.1667, 0.6667, 0.1222], ["N", 0.3333, 1.0, 0.1222], ["N", 0.1667, 0.1667, 0.1222], ["N", 0.3333, 0.5, 0.1222], ["N", 0.5, 0.8333, 0.1222], ["N", 0.5, 0.3333, 0.1222], ["N", 0.6667, 0.6667, 0.1222], ["N", 0.8333, 1.0, 0.1222], ["N", 0.6667, 0.1667, 0.1222], ["N", 0.8333, 0.5, 0.1222], ["N", 0.0, 0.8333, 0.1222], ["N", 1.0, 0.3333, 0.1222], ["Ga", 0.1667, 0.6667, 0.1632], ["Ga", 0.3333, 1.0, 0.1632], ["Ga", 0.1667, 0.1667, 0.1632], ["Ga", 0.3333, 0.5, 0.1632], ["Ga", 0.5, 0.8333, 0.1632], ["Ga", 0.5, 0.3333, 0.1632], ["Ga", 0.6667, 0.6667, 0.1632], ["Ga", 0.8333, 1.0, 0.1632], ["Ga", 0.6667, 0.1667, 0.1632], ["Ga", 0.8333, 0.5, 0.1632], ["Ga", 0.0, 0.8333, 0.1632], ["Ga", 1.0, 0.3333, 0.1632], ["N", 0.0, 0.5, 0.1766], ["N", 0.1667, 0.8333, 0.1766], ["N", 0.0, 0.0, 0.1766], ["N", 0.1667, 0.3333, 0.1766], ["N", 0.3333, 0.6667, 0.1766], ["N", 0.3333, 0.1667, 0.1766], ["N", 0.5, 0.5, 0.1766], ["N", 0.6667, 0.8333, 0.1766], ["N", 0.5, 0.0, 0.1766], ["N", 0.6667, 0.3333, 0.1766], ["N", 0.8333, 0.6667, 0.1766], ["N", 0.8333, 0.1667, 0.1766], ["Ga", 0.0, 0.5, 0.2176], ["Ga", 0.1667, 0.8333, 0.2176], ["Ga", 0.0, 0.0, 0.2176], ["Ga", 0.1667, 0.3333, 0.2176], ["Ga", 0.3333, 0.6667, 0.2176], ["Ga", 0.3333, 0.1667, 0.2176], ["Ga", 0.5, 0.5, 0.2176], ["Ga", 0.6667, 0.8333, 0.2176], ["Ga", 0.5, 0.0, 0.2176], ["Ga", 0.6667, 0.3333, 0.2176], ["Ga", 0.8333, 0.6667, 0.2176], ["Ga", 0.8333, 0.1667, 0.2176], ["N", 0.1667, 0.6667, 0.231], ["N", 0.3333, 1.0, 0.231], ["N", 0.1667, 0.1667, 0.231], ["N", 0.3333, 0.5, 0.231], ["N", 0.5, 0.8333, 0.231], ["N", 0.5, 0.3333, 0.231], ["N", 0.6667, 0.6667, 0.231], ["N", 0.8333, 1.0, 0.231], ["N", 0.6667, 0.1667, 0.231], ["N", 0.8333, 0.5, 0.231], ["N", 0.0, 0.8333, 0.231], ["N", 1.0, 0.3333, 0.231], ["H", 0.3333, 1.0, 0.2523], ["H", 0.1667, 0.1667, 0.2523], ["H", 0.3333, 0.5, 0.2523], ["H", 0.5, 0.8333, 0.2523], ["H", 0.6667, 0.6667, 0.2523], ["H", 0.6667, 0.1667, 0.2523], ["H", 0.8333, 0.5, 0.2523], ["H", 0.0, 0.8333, 0.2523], ["H", 1.0, 0.3333, 0.2523], ["O", 0.8346, 0.2798, 0.8573], ["Si", 0.3857, 0.1615, 0.9329], ["Si", 0.209, 0.3753, 0.654], ["O", 0.5738, 0.5141, 0.9635], ["O", 0.3211, 0.3649, 0.756], ["O", 0.4108, 0.1733, 0.9662], ["O", 0.6965, 0.3982, 0.8773], ["O", 0.0011, 0.1126, 0.9141], ["O", 0.8927, 0.8031, 0.7922], ["O", 0.0032, 0.6403, 0.6739], ["O", 0.1414, 0.6786, 0.9171], ["O", 0.5971, 0.2214, 0.6287], ["Si", 0.9973, 0.9562, 0.7807], ["O", 0.7906, 0.1527, 0.6281], ["Si", 0.5422, 0.5458, 0.6512], ["O", 0.6332, 0.1032, 0.9438], ["O", 0.526, 0.8012, 0.8108], ["Si", 0.0099, 0.3877, 0.7397], ["O", 0.5231, 0.8775, 0.9139], ["Si", 0.3025, 0.899, 0.8517], ["Si", 0.1516, 0.9077, 0.7368], ["O", 0.5478, 0.9106, 0.7168], ["O", 0.1403, 0.015, 0.8002], ["Si", 0.1296, 0.5931, 0.7915], ["O", 0.1545, 0.1756, 0.8621], ["Si", 0.1531, 0.6746, 0.9506], ["O", 0.3068, 0.7117, 0.9623], ["Si", 0.4639, 0.1803, 0.8283], ["Si", 0.0017, 0.6517, 0.6397], ["Si", 0.4282, 0.6954, 0.7854], ["O", 0.2836, 0.2592, 0.7067], ["Si", 0.7509, 0.8221, 0.6846], ["Si", 0.7714, 0.2613, 0.9462], ["O", 0.3102, 0.4489, 0.8523], ["O", 0.6315, 0.2464, 0.8274], ["Be", 0.101, 0.2062, 0.8899], ["O", 0.1848, 0.4885, 0.671], ["O", 0.5259, 0.9539, 0.6204], ["O", 0.3796, 0.5425, 0.7986], ["O", 0.9435, 0.6193, 0.8788], ["O", 0.915, 0.922, 0.6775], ["Si", 0.298, 0.6084, 0.6917], ["O", 0.3512, 0.2056, 0.6255], ["O", 0.8684, 0.665, 0.6281], ["O", 0.0951, 0.2151, 0.6632], ["O", 0.1862, 0.8425, 0.8752], ["O", 0.878, 0.2377, 0.7488], ["O", 0.8166, 0.1954, 0.8011], ["Si", 0.7521, 0.2814, 0.8849], ["O", 0.083, 0.4685, 0.7682], ["O", 0.3626, 0.5362, 0.7122], ["O", 0.2917, 0.7084, 0.7811], ["Be", 0.6232, 0.4127, 0.9466], ["O", 0.8206, 0.5871, 0.8278], ["O", 0.4161, 0.7462, 0.6749], ["Si", 0.2534, 0.9657, 0.7946], ["Si", 0.0674, 0.7441, 0.8975], ["O", 0.2433, 0.1537, 0.9254], ["O", 0.9901, 0.5095, 0.6269], ["Si", 0.689, 0.6637, 0.9453], ["O", 0.0012, 0.0082, 0.6264], ["O", 0.3722, 0.6268, 0.8966], ["O", 0.8399, 0.7253, 0.9624], ["Si", 0.6284, 0.8606, 0.7384], ["O", 0.0508, 0.7552, 0.7235], ["Si", 0.558, 0.8652, 0.841], ["O", 0.5913, 0.4311, 0.6446], ["Be", 0.662, 0.7216, 0.8836], ["O", 0.6192, 0.1276, 0.8897], ["O", 0.049, 0.9626, 0.7483], ["O", 0.5303, 0.3041, 0.9211], ["O", 0.113, 0.3453, 0.7241], ["O", 0.1489, 0.2672, 0.9621], ["O", 0.6286, 0.7746, 0.9617], ["O", 0.1447, 0.7881, 0.6278], ["Si", 0.2943, 0.1319, 0.6927], ["O", 0.0369, 0.9944, 0.9607], ["O", 0.0064, 0.8197, 0.9162], ["O", 0.2751, 0.0195, 0.7166], ["Si", 0.1009, 0.1397, 0.94], ["Si", 0.6307, 0.0919, 0.6378], ["Be", 0.2508, 0.4798, 0.822], ["Si", 0.5381, 0.0308, 0.9163], ["O", 0.1921, 0.3948, 0.6215], ["O", 0.238, 0.9021, 0.7641], ["O", 0.7064, 0.9828, 0.7616], ["O", 0.4531, 0.4433, 0.894], ["O", 0.71, 0.3539, 0.9626], ["O", 0.1804, 0.3584, 0.9004], ["Si", 0.808, 0.569, 0.8597], ["Si", 0.3215, 0.4718, 0.8869], ["O", 0.5702, 0.0486, 0.6696], ["O", 0.3792, 0.4393, 0.6605], ["O", 0.4121, 0.2893, 0.8361], ["O", 0.0239, 0.6507, 0.7914], ["O", 0.4448, 0.2026, 0.6765], ["Si", 0.5447, 0.9011, 0.6828], ["Si", 0.6005, 0.4528, 0.8976], ["O", 0.6648, 0.7386, 0.9163], ["O", 0.4118, 0.8371, 0.8586], ["O", 0.4015, 0.0662, 0.8538], ["O", 0.407, 0.1041, 0.7987], ["Be", 0.5913, 0.8092, 0.9318], ["Be", 0.0057, 0.8391, 0.9479], ["Si", 0.042, 0.0468, 0.6585], ["O", 0.6919, 0.6035, 0.8745], ["O", 0.1755, 0.0398, 0.6701], ["Be", 0.4547, 0.7717, 0.8862], ["O", 0.2451, 0.8623, 0.8204], ["O", 0.9492, 0.0734, 0.7828], ["O", 0.2126, 0.6665, 0.709], ["Be", 0.3043, 0.3932, 0.7851], ["O", 0.6817, 0.9045, 0.67], ["O", 0.7255, 0.821, 0.7188], ["Si", 0.7408, 0.1887, 0.8296], ["Si", 0.841, 0.1229, 0.7729], ["O", 0.0314, 0.5286, 0.9632], ["O", 0.6, 0.7937, 0.8663], ["O", 0.5368, 0.6146, 0.6211], ["Si", 0.0522, 0.6317, 0.7055], ["O", 0.6557, 0.6601, 0.673], ["O", 0.705, 0.5403, 0.9244], ["O", 0.8272, 0.3278, 0.9152], ["O", 0.2084, 0.3103, 0.8107], ["O", 0.9605, 0.4771, 0.7201], ["Be", 0.913, 0.6812, 0.8019], ["Si", 0.2733, 0.3761, 0.7253], ["Si", 0.4871, 0.263, 0.6451], ["O", 0.5216, 0.7291, 0.7577], ["O", 0.6652, 0.0282, 0.8403], ["Si", 0.2613, 0.284, 0.8403], ["O", 0.1226, 0.8004, 0.9635], ["O", 0.8729, 0.2358, 0.9653], ["O", 0.3915, 0.0267, 0.9206], ["O", 0.1508, 0.535, 0.8211]]}, "structure_after_r2scan": {"lattice_angstrom": [[9.567, 5.524, 0.0], [-9.567, 5.524, 0.0], [0.0, 0.0, 47.748]], "sites_fractional": [["Ga", 0.9968, 0.4925, 0.5904], ["Ga", 0.1638, 0.8283, 0.5905], ["Ga", 0.9976, 0.9975, 0.5885], ["Ga", 0.1655, 0.3334, 0.5867], ["Ga", 0.3267, 0.6512, 0.5848], ["Ga", 0.3311, 0.1691, 0.5876], ["Ga", 0.5064, 0.5093, 0.5866], ["Ga", 0.6552, 0.8149, 0.587], ["Ga", 0.4937, 0.9905, 0.5849], ["Ga", 0.662, 0.3254, 0.5874], ["Ga", 0.8396, 0.6646, 0.5894], ["Ga", 0.8232, 0.1592, 0.5901], ["N", 0.1648, 0.6604, 0.5749], ["N", 0.3277, 0.9977, 0.5752], ["N", 0.1636, 0.1661, 0.5742], ["N", 0.3372, 0.4949, 0.5719], ["N", 0.4935, 0.8207, 0.5736], ["N", 0.5022, 0.3373, 0.5746], ["N", 0.6771, 0.6648, 0.573], ["N", 0.8229, 0.9909, 0.5764], ["N", 0.6612, 0.1616, 0.5732], ["N", 0.8294, 0.4925, 0.5751], ["N", 0.002, 0.8337, 0.5746], ["N", 0.9916, 0.3246, 0.5753], ["Ga", 0.1655, 0.666, 0.5338], ["Ga", 0.331, 0.9992, 0.5339], ["Ga", 0.1661, 0.1667, 0.5335], ["Ga", 0.3339, 0.4991, 0.532], ["Ga", 0.4996, 0.8317, 0.5327], ["Ga", 0.5009, 0.3343, 0.5335], ["Ga", 0.6692, 0.6666, 0.5328], ["Ga", 0.8321, 0.9994, 0.5344], ["Ga", 0.6672, 0.1671, 0.533], ["Ga", 0.8327, 0.4992, 0.5342], ["Ga", 0.0002, 0.8334, 0.5341], ["Ga", 0.9979, 0.3325, 0.5343], ["N", 0.0, 0.5, 0.5198], ["N", 0.1667, 0.8333, 0.5198], ["N", 0.0, 0.0, 0.5198], ["N", 0.1667, 0.3333, 0.5198], ["N", 0.3333, 0.6667, 0.5198], ["N", 0.3333, 0.1667, 0.5198], ["N", 0.5, 0.5, 0.5198], ["N", 0.6667, 0.8333, 0.5198], ["N", 0.5, 0.0, 0.5198], ["N", 0.6667, 0.3333, 0.5198], ["N", 0.8333, 0.6667, 0.5198], ["N", 0.8333, 0.1667, 0.5198], ["Ga", 0.0, 0.5, 0.4788], ["Ga", 0.1667, 0.8333, 0.4788], ["Ga", 0.0, 0.0, 0.4788], ["Ga", 0.1667, 0.3333, 0.4788], ["Ga", 0.3333, 0.6667, 0.4788], ["Ga", 0.3333, 0.1667, 0.4788], ["Ga", 0.5, 0.5, 0.4788], ["Ga", 0.6667, 0.8333, 0.4788], ["Ga", 0.5, 0.0, 0.4788], ["Ga", 0.6667, 0.3333, 0.4788], ["Ga", 0.8333, 0.6667, 0.4788], ["Ga", 0.8333, 0.1667, 0.4788], ["N", 0.1667, 0.6667, 0.4654], ["N", 0.3333, 1.0, 0.4654], ["N", 0.1667, 0.1667, 0.4654], ["N", 0.3333, 0.5, 0.4654], ["N", 0.5, 0.8333, 0.4654], ["N", 0.5, 0.3333, 0.4654], ["N", 0.6667, 0.6667, 0.4654], ["N", 0.8333, 1.0, 0.4654], ["N", 0.6667, 0.1667, 0.4654], ["N", 0.8333, 0.5, 0.4654], ["N", 0.0, 0.8333, 0.4654], ["N", 1.0, 0.3333, 0.4654], ["Ga", 0.1667, 0.6667, 0.4244], ["Ga", 0.3333, 1.0, 0.4244], ["Ga", 0.1667, 0.1667, 0.4244], ["Ga", 0.3333, 0.5, 0.4244], ["Ga", 0.5, 0.8333, 0.4244], ["Ga", 0.5, 0.3333, 0.4244], ["Ga", 0.6667, 0.6667, 0.4244], ["Ga", 0.8333, 1.0, 0.4244], ["Ga", 0.6667, 0.1667, 0.4244], ["Ga", 0.8333, 0.5, 0.4244], ["Ga", 0.0, 0.8333, 0.4244], ["Ga", 1.0, 0.3333, 0.4244], ["N", 0.0, 0.5, 0.411], ["N", 0.1667, 0.8333, 0.411], ["N", 0.0, 0.0, 0.411], ["N", 0.1667, 0.3333, 0.411], ["N", 0.3333, 0.6667, 0.411], ["N", 0.3333, 0.1667, 0.411], ["N", 0.5, 0.5, 0.411], ["N", 0.6667, 0.8333, 0.411], ["N", 0.5, 0.0, 0.411], ["N", 0.6667, 0.3333, 0.411], ["N", 0.8333, 0.6667, 0.411], ["N", 0.8333, 0.1667, 0.411], ["Ga", 0.0, 0.5, 0.37], ["Ga", 0.1667, 0.8333, 0.37], ["Ga", 0.0, 0.0, 0.37], ["Ga", 0.1667, 0.3333, 0.37], ["Ga", 0.3333, 0.6667, 0.37], ["Ga", 0.3333, 0.1667, 0.37], ["Ga", 0.5, 0.5, 0.37], ["Ga", 0.6667, 0.8333, 0.37], ["Ga", 0.5, 0.0, 0.37], ["Ga", 0.6667, 0.3333, 0.37], ["Ga", 0.8333, 0.6667, 0.37], ["Ga", 0.8333, 0.1667, 0.37], ["N", 0.1667, 0.6667, 0.3566], ["N", 0.3333, 1.0, 0.3566], ["N", 0.1667, 0.1667, 0.3566], ["N", 0.3333, 0.5, 0.3566], ["N", 0.5, 0.8333, 0.3566], ["N", 0.5, 0.3333, 0.3566], ["N", 0.6667, 0.6667, 0.3566], ["N", 0.8333, 1.0, 0.3566], ["N", 0.6667, 0.1667, 0.3566], ["N", 0.8333, 0.5, 0.3566], ["N", 0.0, 0.8333, 0.3566], ["N", 1.0, 0.3333, 0.3566], ["H", 0.3333, 1.0, 0.3353], ["H", 0.1667, 0.1667, 0.3353], ["H", 0.3333, 0.5, 0.3353], ["H", 0.5, 0.8333, 0.3353], ["H", 0.6667, 0.6667, 0.3353], ["H", 0.6667, 0.1667, 0.3353], ["H", 0.8333, 0.5, 0.3353], ["H", 0.0, 0.8333, 0.3353], ["H", 1.0, 0.3333, 0.3353], ["Ga", 0.0043, 0.5026, 0.0], ["Ga", 0.1628, 0.8319, 0.0013], ["Ga", 0.0072, 0.0047, 0.9988], ["Ga", 0.1655, 0.329, 0.9976], ["Ga", 0.329, 0.6718, 0.9979], ["Ga", 0.3391, 0.1711, 0.0005], ["Ga", 0.5064, 0.5056, 0.0], ["Ga", 0.666, 0.8326, 0.9991], ["Ga", 0.5005, 0.0037, 0.005], ["Ga", 0.6706, 0.3397, 0.0012], ["Ga", 0.8362, 0.6751, 0.0002], ["Ga", 0.8417, 0.1761, 0.0004], ["N", 0.1678, 0.6699, 0.015], ["N", 0.3322, 0.9994, 0.0137], ["N", 0.1721, 0.1677, 0.0137], ["N", 0.3347, 0.5035, 0.0102], ["N", 0.5011, 0.8359, 0.0125], ["N", 0.5045, 0.3391, 0.0141], ["N", 0.6692, 0.6718, 0.0144], ["N", 0.8355, 0.003, 0.011], ["N", 0.6688, 0.1703, 0.0134], ["N", 0.8374, 0.5073, 0.0131], ["N", 0.0007, 0.8385, 0.0142], ["N", 0.0078, 0.3388, 0.0143], ["Ga", 0.1667, 0.6667, 0.0548], ["Ga", 0.3316, 0.9996, 0.055], ["Ga", 0.167, 0.1669, 0.0542], ["Ga", 0.3326, 0.4999, 0.0529], ["Ga", 0.4997, 0.8319, 0.0544], ["Ga", 0.5005, 0.3345, 0.0546], ["Ga", 0.6672, 0.667, 0.0546], ["Ga", 0.834, 0.0001, 0.0534], ["Ga", 0.6681, 0.1682, 0.055], ["Ga", 0.835, 0.5021, 0.0541], ["Ga", 0.9997, 0.8341, 0.0546], ["Ga", 0.0024, 0.3351, 0.0544], ["N", 0.0, 0.5, 0.0678], ["N", 0.1667, 0.8333, 0.0678], ["N", 0.0, 0.0, 0.0678], ["N", 0.1667, 0.3333, 0.0678], ["N", 0.3333, 0.6667, 0.0678], ["N", 0.3333, 0.1667, 0.0678], ["N", 0.5, 0.5, 0.0678], ["N", 0.6667, 0.8333, 0.0678], ["N", 0.5, 0.0, 0.0678], ["N", 0.6667, 0.3333, 0.0678], ["N", 0.8333, 0.6667, 0.0678], ["N", 0.8333, 0.1667, 0.0678], ["Ga", 0.0, 0.5, 0.1088], ["Ga", 0.1667, 0.8333, 0.1088], ["Ga", 0.0, 0.0, 0.1088], ["Ga", 0.1667, 0.3333, 0.1088], ["Ga", 0.3333, 0.6667, 0.1088], ["Ga", 0.3333, 0.1667, 0.1088], ["Ga", 0.5, 0.5, 0.1088], ["Ga", 0.6667, 0.8333, 0.1088], ["Ga", 0.5, 0.0, 0.1088], ["Ga", 0.6667, 0.3333, 0.1088], ["Ga", 0.8333, 0.6667, 0.1088], ["Ga", 0.8333, 0.1667, 0.1088], ["N", 0.1667, 0.6667, 0.1222], ["N", 0.3333, 1.0, 0.1222], ["N", 0.1667, 0.1667, 0.1222], ["N", 0.3333, 0.5, 0.1222], ["N", 0.5, 0.8333, 0.1222], ["N", 0.5, 0.3333, 0.1222], ["N", 0.6667, 0.6667, 0.1222], ["N", 0.8333, 1.0, 0.1222], ["N", 0.6667, 0.1667, 0.1222], ["N", 0.8333, 0.5, 0.1222], ["N", 0.0, 0.8333, 0.1222], ["N", 1.0, 0.3333, 0.1222], ["Ga", 0.1667, 0.6667, 0.1632], ["Ga", 0.3333, 1.0, 0.1632], ["Ga", 0.1667, 0.1667, 0.1632], ["Ga", 0.3333, 0.5, 0.1632], ["Ga", 0.5, 0.8333, 0.1632], ["Ga", 0.5, 0.3333, 0.1632], ["Ga", 0.6667, 0.6667, 0.1632], ["Ga", 0.8333, 1.0, 0.1632], ["Ga", 0.6667, 0.1667, 0.1632], ["Ga", 0.8333, 0.5, 0.1632], ["Ga", 0.0, 0.8333, 0.1632], ["Ga", 1.0, 0.3333, 0.1632], ["N", 0.0, 0.5, 0.1766], ["N", 0.1667, 0.8333, 0.1766], ["N", 0.0, 0.0, 0.1766], ["N", 0.1667, 0.3333, 0.1766], ["N", 0.3333, 0.6667, 0.1766], ["N", 0.3333, 0.1667, 0.1766], ["N", 0.5, 0.5, 0.1766], ["N", 0.6667, 0.8333, 0.1766], ["N", 0.5, 0.0, 0.1766], ["N", 0.6667, 0.3333, 0.1766], ["N", 0.8333, 0.6667, 0.1766], ["N", 0.8333, 0.1667, 0.1766], ["Ga", 0.0, 0.5, 0.2176], ["Ga", 0.1667, 0.8333, 0.2176], ["Ga", 0.0, 0.0, 0.2176], ["Ga", 0.1667, 0.3333, 0.2176], ["Ga", 0.3333, 0.6667, 0.2176], ["Ga", 0.3333, 0.1667, 0.2176], ["Ga", 0.5, 0.5, 0.2176], ["Ga", 0.6667, 0.8333, 0.2176], ["Ga", 0.5, 0.0, 0.2176], ["Ga", 0.6667, 0.3333, 0.2176], ["Ga", 0.8333, 0.6667, 0.2176], ["Ga", 0.8333, 0.1667, 0.2176], ["N", 0.1667, 0.6667, 0.231], ["N", 0.3333, 1.0, 0.231], ["N", 0.1667, 0.1667, 0.231], ["N", 0.3333, 0.5, 0.231], ["N", 0.5, 0.8333, 0.231], ["N", 0.5, 0.3333, 0.231], ["N", 0.6667, 0.6667, 0.231], ["N", 0.8333, 1.0, 0.231], ["N", 0.6667, 0.1667, 0.231], ["N", 0.8333, 0.5, 0.231], ["N", 0.0, 0.8333, 0.231], ["N", 1.0, 0.3333, 0.231], ["H", 0.3333, 1.0, 0.2523], ["H", 0.1667, 0.1667, 0.2523], ["H", 0.3333, 0.5, 0.2523], ["H", 0.5, 0.8333, 0.2523], ["H", 0.6667, 0.6667, 0.2523], ["H", 0.6667, 0.1667, 0.2523], ["H", 0.8333, 0.5, 0.2523], ["H", 0.0, 0.8333, 0.2523], ["H", 1.0, 0.3333, 0.2523], ["O", 0.8331, 0.2931, 0.8571], ["Si", 0.3823, 0.1676, 0.9323], ["Si", 0.21, 0.4108, 0.6514], ["O", 0.5704, 0.5187, 0.963], ["O", 0.3147, 0.3899, 0.7547], ["O", 0.4064, 0.177, 0.9656], ["O", 0.6927, 0.4067, 0.8769], ["O", 0.9986, 0.1216, 0.9136], ["O", 0.8874, 0.8183, 0.7918], ["O", 0.993, 0.6509, 0.6739], ["O", 0.1384, 0.6839, 0.9165], ["O", 0.5976, 0.2467, 0.6286], ["Si", 0.9937, 0.9729, 0.7812], ["O", 0.7781, 0.1601, 0.6274], ["Si", 0.543, 0.5803, 0.6481], ["O", 0.6289, 0.1108, 0.9438], ["O", 0.524, 0.8206, 0.8101], ["Si", 0.006, 0.4109, 0.7401], ["O", 0.5235, 0.8871, 0.9135], ["Si", 0.3007, 0.9107, 0.8512], ["Si", 0.1509, 0.9353, 0.7361], ["O", 0.543, 0.9301, 0.717], ["O", 0.1365, 0.0273, 0.8005], ["Si", 0.1292, 0.6135, 0.7918], ["O", 0.1478, 0.1898, 0.8612], ["Si", 0.1512, 0.6787, 0.9499], ["O", 0.3047, 0.714, 0.9618], ["Si", 0.4589, 0.1933, 0.8283], ["Si", 0.9949, 0.6589, 0.6396], ["Si", 0.427, 0.7137, 0.7849], ["O", 0.2787, 0.2913, 0.7044], ["Si", 0.7496, 0.851, 0.6834], ["Si", 0.7687, 0.2678, 0.9459], ["O", 0.308, 0.4634, 0.852], ["O", 0.6266, 0.2588, 0.8277], ["Be", 0.0984, 0.2189, 0.8896], ["O", 0.1835, 0.5199, 0.6692], ["O", 0.5066, 0.9736, 0.6219], ["O", 0.3791, 0.5614, 0.7983], ["O", 0.9388, 0.6271, 0.8786], ["O", 0.9124, 0.9567, 0.6761], ["Si", 0.2936, 0.6364, 0.6909], ["O", 0.3476, 0.2236, 0.624], ["O", 0.8654, 0.6761, 0.6272], ["O", 0.0975, 0.2478, 0.6588], ["O", 0.1824, 0.8494, 0.8743], ["O", 0.8801, 0.2561, 0.7484], ["O", 0.8117, 0.2134, 0.8005], ["Si", 0.749, 0.2906, 0.8847], ["O", 0.0782, 0.4862, 0.769], ["O", 0.3615, 0.5648, 0.7105], ["O", 0.29, 0.7255, 0.7799], ["Be", 0.6199, 0.4184, 0.946], ["O", 0.8173, 0.6, 0.8276], ["O", 0.4093, 0.7751, 0.6741], ["Si", 0.251, 0.9805, 0.7941], ["Si", 0.0653, 0.751, 0.8969], ["O", 0.2398, 0.1596, 0.9246], ["O", 0.9778, 0.5137, 0.6271], ["Si", 0.6863, 0.6693, 0.9448], ["O", 0.0036, 0.03, 0.6253], ["O", 0.3751, 0.6388, 0.8964], ["O", 0.8379, 0.7296, 0.962], ["Si", 0.6261, 0.88, 0.738], ["O", 0.0498, 0.7862, 0.7215], ["Si", 0.5581, 0.88, 0.8407], ["O", 0.5812, 0.459, 0.6389], ["Be", 0.6575, 0.7302, 0.8829], ["O", 0.6167, 0.1366, 0.8895], ["O", 0.0469, 0.986, 0.7486], ["O", 0.5262, 0.3106, 0.9207], ["O", 0.1112, 0.3788, 0.7223], ["O", 0.1462, 0.2714, 0.9617], ["O", 0.6264, 0.7794, 0.9613], ["O", 0.1403, 0.7916, 0.6277], ["Si", 0.2936, 0.164, 0.6921], ["O", 0.0341, 0.9987, 0.9601], ["O", 0.0059, 0.827, 0.916], ["O", 0.2735, 0.0524, 0.7162], ["Si", 0.0977, 0.1446, 0.9394], ["Si", 0.6217, 0.1106, 0.6381], ["Be", 0.2511, 0.4985, 0.8218], ["Si", 0.5362, 0.0389, 0.916], ["O", 0.1986, 0.4377, 0.6186], ["O", 0.2371, 0.9239, 0.7628], ["O", 0.7062, 0.003, 0.7607], ["O", 0.4475, 0.4484, 0.8935], ["O", 0.7074, 0.3606, 0.9622], ["O", 0.1779, 0.3705, 0.9003], ["Si", 0.8037, 0.578, 0.8594], ["Si", 0.3192, 0.4827, 0.8867], ["O", 0.5658, 0.075, 0.6704], ["O", 0.3807, 0.4764, 0.6575], ["O", 0.407, 0.3022, 0.8357], ["O", 0.0246, 0.6727, 0.7915], ["O", 0.4442, 0.2379, 0.6753], ["Si", 0.5392, 0.9268, 0.6832], ["Si", 0.5958, 0.4606, 0.897], ["O", 0.6604, 0.7437, 0.9159], ["O", 0.4118, 0.8514, 0.8584], ["O", 0.396, 0.0783, 0.8536], ["O", 0.4039, 0.1198, 0.7983], ["Be", 0.5853, 0.8124, 0.9314], ["Be", 0.0038, 0.8438, 0.9475], ["Si", 0.0426, 0.077, 0.657], ["O", 0.6866, 0.611, 0.8742], ["O", 0.175, 0.0709, 0.6694], ["Be", 0.455, 0.7832, 0.8855], ["O", 0.2474, 0.877, 0.8195], ["O", 0.9453, 0.0898, 0.7835], ["O", 0.2063, 0.6897, 0.7087], ["Be", 0.3019, 0.413, 0.7844], ["O", 0.6744, 0.9292, 0.6697], ["O", 0.7216, 0.842, 0.7174], ["Si", 0.7377, 0.2032, 0.8294], ["Si", 0.8401, 0.1415, 0.7728], ["O", 0.0294, 0.5327, 0.9627], ["O", 0.5989, 0.8053, 0.8656], ["O", 0.5382, 0.652, 0.6178], ["Si", 0.0456, 0.6542, 0.7057], ["O", 0.6599, 0.6911, 0.6697], ["O", 0.7014, 0.5463, 0.9239], ["O", 0.8239, 0.3355, 0.9151], ["O", 0.2069, 0.3283, 0.8099], ["O", 0.955, 0.503, 0.7217], ["Be", 0.9096, 0.6976, 0.8019], ["Si", 0.27, 0.406, 0.7242], ["Si", 0.4844, 0.2894, 0.6434], ["O", 0.5212, 0.7476, 0.7572], ["O", 0.665, 0.0429, 0.84], ["Si", 0.2567, 0.2985, 0.8396], ["O", 0.1214, 0.8045, 0.9631], ["O", 0.8697, 0.2402, 0.9648], ["O", 0.3883, 0.0328, 0.9198], ["O", 0.1543, 0.5575, 0.8213]]}, "definitions": "The barrier for holes is the channel's valence edge less the insulator's, and that for electrons is the insulator's conduction edge less the channel's. By our own rule, the glass's valence edge passes over one filled level for every 20 anions, which in oxides usually puts it 0.2 to 0.7 eV under the highest, and with nitrogen can put it further. Its conduction edge passes over up to as many empty levels that are spread over fewer than ten atoms.", "run_times": ["r²SCAN and HSE06 on the channel's crystal (4 atoms): 11 s on 16 vCPUs (Intel Xeon).", "melt, quench and vibrations of the glass with PET-MAD, 6 runs (126 atoms): 2,245 to 2,468 s each on 4 vCPUs (AMD EPYC).", "r²SCAN relaxation of the glass in the DFT code, 6 runs (126 atoms): 110 to 371 s each on 16 vCPUs (AMD EPYC).", "levels of the glass in the DFT code, once with HSE06 and twice with dielectric-dependent PBE0, 6 runs (126 atoms): 200 to 376 s each on 16 vCPUs (AMD EPYC, Intel Xeon).", "melt and quench of the insulator on the channel with PET-MAD, 10 runs (303 atoms): 784 to 2,208 s each on 16 vCPUs (AMD EPYC, Intel Xeon).", "r²SCAN relaxation of the stack in the DFT code, 10 runs (393 atoms): 309 to 665 s each on 16 vCPUs (AMD EPYC, Intel Xeon)."]}